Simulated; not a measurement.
{"formula": "C22H30NiS4", "space_group": "P-1", "property": "relaxed structure and formation energy", "method": {"name": "r²SCAN+rVV10", "program": "dft", "known_error": "On molecular and organic crystals with hydrogen in our tests, none with a Hubbard U, it put 14 formation energies 0.1 eV per atom below their measured enthalpies, and made volumes 5% too small, on average. Its competing phases and elements may have used any of our builds. Put on one zero, their energies agreed within 0.13 meV per atom in nine of ten, but about one magnetic run in fifty ended in another state."}, "notes": ["The hull is built from a list of measured and predicted phases of these elements, in the same method. Most of those were relaxed by a learned potential and then loosely by DFT, which in a few left the potential's cell as it was.", "In our tests the cohesive energies of 22 transition metals missed by 0.4 eV per atom on average, and a compound carries its elements' errors in proportion.", "The formation energy leaves out zero-point energy, which matters with so much hydrogen.", "The cohesive energy is relative to free atoms, and not to free molecules.", "An organic compound can lie far above the hull and still keep, since its bonds change only over high barriers.", "The groups are judged by their atoms' distances, and leave out bonds to metals.", "A label such as C1 counts that element's sites, in the structure's order.", "Our list of phases has no other structure of this formula, so none was compared."], "caution": "Some of these results are doubtful; see the notes after them.", "structure": {"cell": {"a": 7.017, "b": 8.255, "c": 10.366, "alpha": 70.78, "beta": 73.83, "gamma": 90.14}, "sites": [["Ni", "1a", 0, 0, 0], ["C", "2i", 0.0625, 0.4076, 0.8586], ["C", "2i", 0.1382, 0.6423, 0.1552], ["C", "2i", 0.1775, 0.5136, 0.2866], ["C", "2i", 0.2078, 0.8671, 0.4585], ["C", "2i", 0.2449, 0.8162, 0.5902], ["C", "2i", 0.3102, 0.6636, 0.0218], ["C", "2i", 0.3265, 0.9333, 0.1906], ["C", "2i", 0.3552, 0.8661, 0.3366], ["C", "2i", 0.429, 0.7614, 0.6016], ["C", "2i", 0.4245, 0.2415, 0.5193], ["C", "2i", 0.4613, 0.1893, 0.6512], ["H", "2i", 0.0547, 0.5267, 0.8837], ["H", "2i", 0.0547, 0.4965, 0.3833], ["H", "2i", 0.0636, 0.9077, 0.4496], ["H", "2i", 0.1309, 0.8194, 0.6847], ["H", "2i", 0.1779, 0.4332, 0.7564], ["H", "2i", 0.1921, 0.3889, 0.271], ["H", "2i", 0.2882, 0.7625, 0.9284], ["H", "2i", 0.3157, 0.5533, 0.3019], ["H", "2i", 0.28, 0.2825, 0.5122], ["H", "2i", 0.3174, 0.5403, 0.0033], ["H", "2i", 0.3214, 0.0731, 0.1563], ["H", "2i", 0.3468, 0.1889, 0.7465], ["H", "2i", 0.4529, 0.6953, 0.0355], ["H", "2i", 0.4489, 0.906, 0.1116], ["H", "2i", 0.4576, 0.7214, 0.7046], ["S", "2i", 0.09, 0.8518, 0.1826], ["S", "2i", 0.131, 0.24, -0.0011]], "relaxed_in": "r²SCAN+rVV10", "before_relaxation": {"source": "a measured one from the Crystallography Open Database", "space_group": "P-1", "cell": {"a": 7.101, "b": 8.394, "c": 10.43, "alpha": 71.36, "beta": 74.34, "gamma": 89.97}, "sites": [["Ni", "1a", 0, 0, 0], ["C", "2i", 0.0597, 0.3992, 0.8608], ["C", "2i", 0.1366, 0.6476, 0.1566], ["C", "2i", 0.171, 0.5219, 0.2886], ["C", "2i", 0.2109, 0.8683, 0.4575], ["C", "2i", 0.2489, 0.8146, 0.5876], ["C", "2i", 0.3075, 0.665, 0.0268], ["C", "2i", 0.3217, 0.9352, 0.1926], ["C", "2i", 0.3532, 0.8677, 0.3365], ["C", "2i", 0.4282, 0.7581, 0.5983], ["C", "2i", 0.4301, 0.2436, 0.5212], ["C", "2i", 0.4675, 0.1895, 0.6511], ["H", "2i", 0.0535, 0.5066, 0.8815], ["H", "2i", 0.0594, 0.5142, 0.3705], ["H", "2i", 0.0864, 0.9059, 0.451], ["H", "2i", 0.1511, 0.8167, 0.6696], ["H", "2i", 0.1634, 0.4178, 0.7708], ["H", "2i", 0.184, 0.4107, 0.277], ["H", "2i", 0.2865, 0.753, 0.9451], ["H", "2i", 0.2915, 0.5601, 0.3031], ["H", "2i", 0.3061, 0.2819, 0.5143], ["H", "2i", 0.3163, 0.5573, 0.0086], ["H", "2i", 0.3268, 0.0599, 0.1641], ["H", "2i", 0.3691, 0.1918, 0.7327], ["H", "2i", 0.43, 0.696, 0.0431], ["H", "2i", 0.4307, 0.9063, 0.1241], ["H", "2i", 0.4539, 0.7205, 0.6875], ["S", "2i", 0.0895, 0.854, 0.1834], ["S", "2i", 0.1264, 0.237, 0.0018]]}}, "values": {"formation_energy_eV_per_atom": -0.088, "energy_above_hull_meV_per_atom": 106, "cohesive_energy_eV_per_atom": 4.59, "band_gap_eV": 1.5, "gap_is_direct": false, "least_direct_gap_eV": 1.62, "density_g_per_cm3": 1.48, "volume_Å3_per_atom": 9.5, "magnetic_order": "none", "covalent_groups_of_non_metals_per_formula_unit": {"C11H15S2": 2}, "dimensions_of_bonding": 0, "is_polar": false, "nearest_neighbours_Å": {"C–H": 1.08, "C–C": 1.39, "C–S": 1.82, "Ni–S": 2.15}, "neighbours": {"Ni": "4 S (2 at 2.15 and 2 at 2.18 Å) [NiS₄ square]", "C1 and C7": "2 H at 1.09 Å (108° apart), 1 C at 1.50 to 1.52 Å and 1 S at 1.82 Å (C–C–S 112 to 114°)", "C2": "3 C at 1.52 Å and 1 S at 1.86 Å", "C3 and C6": "3 H at 1.09 to 1.10 Å and 1 C at 1.52 Å", "C4, C5, C9, C10 and C11": "1 H at 1.08 to 1.09 Å and 2 C at 1.39 Å (C–C–C 120°)", "C8": "3 C (2 at 1.39 and 1 at 1.50 Å)", "H1, H2, H3, H4, H5, H6, H7, H8, H9, H10, H11, H12, H13, H14 and H15": "1 C at 1.08 to 1.10 Å", "S1": "2 C at 1.82 and 1.86 Å (105° apart) and 1 Ni at 2.15 Å", "S2": "1 C at 1.82 Å and 1 Ni at 2.18 Å (C–S–Ni 104°)"}, "lowest_mixture_of_other_formulas": [{"formula": "CH4", "space_group": "I-43m", "share_of_atoms": 0.658, "formation_energy_eV_per_atom": -0.258, "structure_is_from": "the Materials Project"}, {"formula": "C", "share_of_atoms": 0.254}, {"formula": "NiS2", "space_group": "Pa-3", "share_of_atoms": 0.053, "formation_energy_eV_per_atom": -0.46, "structure_is_from": "the Materials Project"}, {"formula": "S", "share_of_atoms": 0.035}], "energy_above_that_mixture_meV_per_atom": 106}, "measured": ["Measured at 150 K: a = 7.101 Å, b = 8.394 Å, c = 10.430 Å, α = 71.36°, β = 74.34° and γ = 89.97° (J. Chem. Soc., Dalton Trans., 2002; COD 7011314). The relaxed volume is 4.1% smaller. In the measured cell, the relaxed fractional coordinates put every atom but H within 0.09 Å of its measured place, and every H within 0.22 Å. A measured place of H is often rough, above all where it was found with X-rays, which hardly see H and put it too near the atom that it is bonded to."], "notes_on_the_results": {"notes": ["DFT reaches this structure both by itself and after a learned potential has taken the relaxation's first steps. No distortion of lower symmetry was looked for, except any that an order of spins or orbitals brings, so the crystal may be unstable against one.", "The strongest bonds, judged by their lengths, form separate NiC₂₂H₃₀S₄ groups, and the shortest contact between those is H–H at 2.18 Å. Between atoms other than H it is C–C at 3.50 Å.", "The formation energy is relative to ferromagnetic fcc Ni, graphite, H₂ molecules and orthorhombic S₈.", "No moments survive from a start with parallel spins.", "Other spin states of Ni were relaxed from the one that is given, of a net 0 μB per Ni, with any net moment held. They kept its symmetry, so another distortion could lower them. The state of 2 μB lies 542 meV per Ni higher.", "The band gap is indirect, from the zone-boundary point k = (0, 0, 0.5) to the zone-boundary point k = (0, 0.5, 0). The least direct gap lies at a point near k = (0.03, 0.24, 0.59). Here k is in the reciprocal axes of the conventional cell.", "In our tests on crystals of molecules, so narrow a gap in r²SCAN+rVV10 was typically 40 to 50% narrower than HSE06's."]}, "run_times": {"relaxation_and_ground_state": ["The learned potential PET-OMat, first guess at the structure, which DFT may not use (57 atoms): 19 s on 4 vCPUs (Intel Xeon).", "r²SCAN+rVV10 single point, 3 runs (57 atoms, spin-polarised): from 9 s (16 k-points) to 76 s (84 k-points) on 16 vCPUs, summing to 1.9 min.", "r²SCAN+rVV10 relaxation, 8 runs (57 atoms): from 9 s (24 k-points, 2 steps) to 1.8 min (24 k-points, spin-polarised, 20 steps) on 16 vCPUs, summing to 5.2 min.", "r²SCAN+rVV10 single point with band energies, 3 runs (57 atoms, 24 k-points): from 8 s (bands at 15 k-points) to 18 s (bands at 93 k-points) on 16 vCPUs, summing to 40 s.", "Together these used 2.1 vCPU-hours."]}}